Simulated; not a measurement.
{"formula": "MnCr3Se8", "space_group": "R-3m", "property": "relaxed structure and formation energy", "method": {"name": "r²SCAN+rVV10", "program": "dft", "known_error": "On layered crystals in our tests, it missed measured formation enthalpies by 0.08 eV per atom and volumes by 1.9% on average. Its competing phases and elements may have used any of our builds. Put on one zero, their energies agreed within 0.13 meV per atom in nine of ten, but about one magnetic run in fifty ended in another state."}, "notes": ["A learned potential took the relaxation's first steps, and DFT finished it. No distortion of lower symmetry was looked for, except any that an order of spins or orbitals brings, so the crystal may be unstable against one.", "The hull is built from a list of measured and predicted phases of these elements, in the same method. Most of those were relaxed by a learned potential and then loosely by DFT, which in a few left the potential's cell as it was.", "In our tests the cohesive energies of 22 transition metals missed by 0.4 eV per atom on average, and a compound carries its elements' errors in proportion.", "The states at the Fermi level are averaged over about 0.1 eV.", "A label such as Se1 counts that element's sites, in the structure's order.", "Our list of phases has no other structure of this formula, so none was compared.", "Without a U, r²SCAN+rVV10 can turn an insulating sulfide or selenide with moments into a metal, as r²SCAN did GaV₄S₈ in our tests, though most such metals had no gap in HSE06 either.", "r²SCAN+rVV10 can give a metal moments that are too large, or that the real one lacks, and can choose the wrong order."], "structure": {"cell": {"a": 6.996, "c": 17.805}, "sites": [["Mn", "3a", 0, 0, 0], ["Cr", "9e", 0.5, 0, 0], ["Se", "6c", 0, 0, 0.2517], ["Se", "18h", 0.1655, 0.8345, 0.0812]], "relaxed_in": "r²SCAN+rVV10", "before_relaxation": {"source": "a calculated one from the Alexandria database", "space_group": "R-3m", "cell": {"a": 6.95, "c": 19.412}, "sites": [["Mn", "3a", 0, 0, 0], ["Cr", "9e", 0.5, 0, 0], ["Se", "6c", 0, 0, 0.2572], ["Se", "18h", 0.1655, 0.8345, 0.0761]]}}, "values": {"formation_energy_eV_per_atom": -0.658, "energy_above_hull_meV_per_atom": 35, "cohesive_energy_eV_per_atom": 3.68, "band_gap_eV": 0.0, "states_at_fermi_level_per_eV_per_atom": 0.42, "unenhanced_sommerfeld_coefficient_mJ_per_K2_per_mol_of_atoms": 1.0, "density_g_per_cm3": 5.56, "volume_Å3_per_atom": 20.96, "magnetic_order": "ferromagnetic", "kind_of_order_is_decided_in_this_method": true, "net_moment_μB_per_formula_unit": 9.98, "dimensions_of_bonding": 2, "is_polar": false, "nearest_neighbours_Å": {"Mn–Se": 2.47, "Cr–Se": 2.49}, "neighbours": {"Mn": "6 Se at 2.47 Å [MnSe₆ octahedron]", "Cr": "6 Se at 2.49 Å [CrSe₆ octahedron]", "Se1": "3 Cr at 2.49 Å", "Se2": "1 Mn at 2.47 Å and 2 Cr at 2.49 Å"}, "shortest_distances_of_other_pairs_Å": {"Mn–Cr": 3.5, "Cr–Cr": 3.5}, "lowest_mixture_of_other_formulas": [{"formula": "MnCr2Se4", "space_group": "Fd-3m", "share_of_atoms": 0.583, "formation_energy_eV_per_atom": -0.891, "structure_is_by_analogy": true}, {"formula": "Cr2Se3", "space_group": "R-3", "share_of_atoms": 0.208, "formation_energy_eV_per_atom": -0.834, "structure_is_from": "the Materials Project"}, {"formula": "Se", "share_of_atoms": 0.208}], "energy_above_that_mixture_meV_per_atom": 35}, "notes_on_the_results": {"notes": ["Through its 6 Se, Mn shares edges with 6 Cr. Through its 6 Se, Cr shares edges with 2 Mn and 4 Cr.", "The strongest bonds, judged by their lengths, form layers, and the shortest contact between those is Se–Se at 3.64 Å.", "The formation energy is relative to antiferromagnetic δ-Mn (lower in r²SCAN+rVV10 than its usual form), antiferromagnetic bcc Cr and trigonal Se."]}, "run_times": {"relaxation_and_ground_state": ["The learned potential PET-OMat, first guess at the structure, which DFT may not use (12 atoms): 10 s on 4 vCPUs (Intel Xeon).", "r²SCAN+rVV10 single point, 6 runs (12 atoms, spin-polarised): from 15 s (50 k-points) to 21 s (128 k-points, light settings) on 4 vCPUs (AMD EPYC), summing to 1.9 min.", "r²SCAN+rVV10 single point, 14 runs (spin-polarised, light settings): from 8 s (24 atoms, 64 k-points) to 25 s (48 atoms, 49 k-points) on 16 vCPUs (AMD EPYC), summing to 3.0 min.", "r²SCAN+rVV10 relaxation, 8 runs (spin-polarised): from 15 s (12 atoms, 196 k-points, 2 steps) to 2.5 min (48 atoms, 98 k-points, 8 steps) on 16 vCPUs (AMD EPYC), summing to 6.7 min.", "r²SCAN+rVV10 single point with band energies (12 atoms, 392 k-points, bands at 111 k-points, spin-polarised): 29 s on 16 vCPUs (AMD EPYC).", "Together these used 2.8 vCPU-hours."]}}